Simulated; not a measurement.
{"property": "core-level binding energies and their shifts (XPS)", "surface": "bare Ir(111)", "species": "What this step leaves on the surface.", "step": "Dissociative adsorption, on bare Ir(111): Pt(MeCp)Me₃ dissociates at a C–H bond of the ring's methyl", "equation": "Pt(MeCp)Me₃ → C₉H₁₅Pt* + H*", "notation": "A star marks what is bound to the surface. MeCp is methylcyclopentadienyl and Me is methyl.", "molecules": ["Pt(MeCp)Me₃, trimethyl(methylcyclopentadienyl)platinum"], "structure_from": "r²SCAN+rVV10 in our DFT code relaxed it, after a search with a learned potential. In that functional the step's energy is -1.89 eV, where a negative one is downhill. That doesn't show that the step occurs, and the product may have lower forms.", "series": ["Core levels after a step on several surfaces: Pt(MeCp)Me₃ dissociates at a C–H bond of the ring's methyl, changing the surface"], "slab": "The slab was cut from the bulk crystal, with 4 atomic layers. The lowest 2 are held at the bulk's places. Here its cell has 64 Ir, Pt, 9 C and 16 H in all, on 1.02 nm², which makes 0.98 of the added species per nm².", "definition": "A binding energy is the energy that takes one electron out of that atom's core shell, with the other electrons relaxed and the nuclei held, as in the main line of an X-ray photoelectron spectrum (XPS). It counts from the Fermi level. For a shift from a gas, the clean face's work function is added. A shift is this line less the other, so that a positive one is a higher binding energy. Its initial-state part is the change in the depth of the shell's Kohn–Sham level without a hole, and its final-state part is the rest, which is negative where the hole is better screened. Satellites, multiplets and vibrations are left out.", "method": "Plane-wave PAW DFT in VASP 6.6.1, in r²SCAN, RPBE and PBEsol, all on that one structure, with a cutoff of 450 eV, real-space projectors, Gaussian smearing of 0.15 eV, a shifted 3×3 mesh, and the Coulomb kernel cut off across the vacuum. The PAW files are Ir, Pt, C and H. Each energy is the difference of two self-consistent total energies, with and without the hole (ΔSCF). The hole is spherical and has no spin, and the rest of the core is frozen. The runs have no spin. The electron goes to the Fermi level. Our own classical correction, for a charge and its mirror image with the calculated dipole, takes out the repulsion of the hole's periodic images. Charges are Bader's, from critic2, and count the hole's own. They're only a rough guide to a shift, since a hole makes its atom's basin swell, and the border between two atoms of one element moves easily. So a species' gain of Bader electrons overstates what the hole draws from the slab, most of all where its atom is bonded to the surface. A bond here is a distance within about 0.4 Å of the sum of two covalent radii.", "scale": "The calculation gives only differences, so each functional is made to match one measured line of each element, which no shift depends on: Pt 4f7/2 at 71.07 eV from the Fermi level in platinum (as given by NIST Technical Note 1289); C 1s at 290.84 eV in CH4 gas (as given by Wang and Chong, 2025); Ir 4f7/2 at 60.8 eV from the Fermi level in iridium (as given by the X-Ray Data Booklet).", "known_errors": "Our lab check was on faces of metals, clean and with atoms or small molecules. r²SCAN missed 19 measured shifts of the substrate's own top atoms by 0.07 eV on average, or 20% of their mean size (RPBE by 0.06 eV and PBEsol by 0.06 eV), and by 0.1 at most, and had the right sign in 15 of the 15 of 0.2 eV or more. It missed 34 binding energies by 0.20 eV on average, or 0.05% (RPBE by 0.26 eV and PBEsol by 0.27 eV), and by 0.7 at most. In a change of those from one species or surface to another it missed by 0.29 eV, or 23% of the changes' mean size. That met our own marks. It had no case like this one, with such a species on this sort of substrate, so these values' errors may be larger. A transition metal's own line in a compound is less sure: r²SCAN missed 6 measured shifts of Ti, Cr, Fe and Co between gases by 0.45 eV on average, or 18% (HSE06 by 0.30 eV). The scale of Pt is set in a metallic crystal, and carries over to other materials less well. On such scales r²SCAN's binding energies of gases were off from measurements by -0.1 to +0.1 eV for Sn, -1.2 to -0.3 eV for Ti, -1.1 to -0.3 eV for Cr, +0.3 to +0.4 eV for Fe and +0.2 to +0.9 eV for Co (at most 0.3%), and no other element was tested. A distance between such a line and another element's has that error too, and shifts between like compounds should be surer. On the molecules by which we chose the PAW files, r²SCAN's shifts differed on average from those of all-electron PySCF, whose whole core relaxes, by 0.03 eV for Pt (2%; 3 molecules; 0.05 eV in the final-state part alone) and 0.05 eV for C (1%; 10 molecules; 0.03 eV in the final-state part alone). No all-electron calculation has tested the frozen core of Ir. In tests on Al, Cu or Ru, a line moved by 0.02 eV on average and 0.07 at most with the holes twice as far apart, at the same coverage (6 holes, in PBEsol); by 0.01 eV on average and 0.02 at most with a finer k-mesh (6 holes, in PBEsol); by 0.04 eV on average and 0.14 at most with a cutoff of 600 eV and exact projectors (6 holes, in r²SCAN). At the top of a tall species the holes' distance moved one by 0.11 eV. No thicker slab of a metal was tested. No shift of a surface species from a free molecule was checked against measurements, and such a one also has the error of the face's vacuum level. The lines are for this coverage, and include the field of the species in the other cells. In three PBEsol tests outside metals, a quarter of the coverage moved a line by 0.14 to 0.37 eV, or 14 to 27% of the species' change to the vacuum level. A line also depends on its structure: bonds 0.02 Å shorter moved one molecule's Hf 4f by 0.22 eV.", "substrate": {"about": "Its own lines are of a hole in a supercell of 64 atoms of the bulk crystal, at the slab's calculated lattice. The scales' crystals have lattices of their own, so even a pure metal's line can differ a little from the one that sets its scale.", "binding_energy_eV": {"Ir 4f7/2": {"r²SCAN": 60.81, "RPBE": 60.81, "PBEsol": 60.81}}, "clean_face's_work_function_eV": {"r²SCAN": 5.56, "RPBE": 5.35, "PBEsol": 5.64}, "work_function_with_the_species_in_r²SCAN_eV": 3.67}, "lines": [{"line": "Pt 4f7/2", "atom": "Pt1", "which_is": "Pt in C9H15Pt, bonded to 8 C", "atoms_like_it_with_itself": 1, "bond_lengths_ang": {"C": "2.04 to 2.50"}, "height_over_the_clean_face's_outermost_heavy_atom_ang": 4.5, "doubt": "The hole draws much of an electron from the slab, although it lies over 4 Å above the surface. That state may be weak in a spectrum, whose main line would then lie higher.", "binding_energy_eV": {"r²SCAN": 73.36, "RPBE": 73.1, "PBEsol": 72.99}, "shifts": [{"from": "free Pt(MeCp)Me3's Pt bonded to 8 C", "eV": {"r²SCAN": -0.07, "RPBE": -0.28, "PBEsol": -0.08}, "initial-state_part_in_r²SCAN_eV": 2.41, "final-state_part_in_r²SCAN_eV": -2.48}], "in_r²SCAN": {"bader_charge_without_and_with_the_hole_e": [0.48, 0.43], "species'_gain_of_bader_electrons_with_the_hole": 0.92, "correction_for_the_hole's_images_already_included_eV": 0.0}}, {"line": "C 1s", "atom": "C2", "which_is": "C in C9H15Pt, bonded to 2 H and C, and to Ir of the surface", "atoms_like_it_with_itself": 1, "bond_lengths_ang": {"H": [1.09, 1.09], "C": [1.45], "surface Ir": [2.12]}, "height_over_the_clean_face's_outermost_heavy_atom_ang": 2.2, "binding_energy_eV": {"r²SCAN": 283.78, "RPBE": 283.82, "PBEsol": 283.87}, "shifts": [{"from": "free Pt(MeCp)Me3's C bonded to 3 H and C", "eV": {"r²SCAN": -1.47, "RPBE": -1.56, "PBEsol": -1.29}, "initial-state_part_in_r²SCAN_eV": 1.64, "final-state_part_in_r²SCAN_eV": -3.11}], "in_r²SCAN": {"bader_charge_without_and_with_the_hole_e": [-0.07, -1.11], "species'_gain_of_bader_electrons_with_the_hole": 0.78, "correction_for_the_hole's_images_already_included_eV": 0.0}}, {"line": "C 1s", "atom": "C3", "which_is": "C in C9H15Pt, bonded to H, 2 C and Pt, and to Ir of the surface", "atoms_like_it_with_itself": 2, "bond_lengths_ang": {"H": [1.08], "C": [1.46, 1.47], "Pt": [2.5], "surface Ir": [2.29]}, "height_over_the_clean_face's_outermost_heavy_atom_ang": 2.3, "binding_energy_eV": {"r²SCAN": 284.65, "RPBE": 284.66, "PBEsol": 284.73}, "shifts": [{"from": "free Pt(MeCp)Me3's C bonded to H, 2 C and Pt (the mean of 2 such atoms, at 289.99 eV in r²SCAN)", "eV": {"r²SCAN": 0.23, "RPBE": 0.08, "PBEsol": 0.26}, "initial-state_part_in_r²SCAN_eV": 2.38, "final-state_part_in_r²SCAN_eV": -2.15}], "in_r²SCAN": {"bader_charge_without_and_with_the_hole_e": [-0.16, -1.2], "species'_gain_of_bader_electrons_with_the_hole": 0.76, "correction_for_the_hole's_images_already_included_eV": -0.01}}, {"line": "C 1s", "atom": "C4", "which_is": "C in C9H15Pt, bonded to 3 C and Pt", "atoms_like_it_with_itself": 1, "bond_lengths_ang": {"C": [1.45, 1.46, 1.46], "Pt": [2.48]}, "height_over_the_clean_face's_outermost_heavy_atom_ang": 2.3, "binding_energy_eV": {"r²SCAN": 285.06, "RPBE": 285.02, "PBEsol": 285.14}, "shifts": [{"from": "free Pt(MeCp)Me3's C bonded to 3 C and Pt", "eV": {"r²SCAN": 0.08, "RPBE": -0.08, "PBEsol": 0.11}, "initial-state_part_in_r²SCAN_eV": 2.66, "final-state_part_in_r²SCAN_eV": -2.58}], "in_r²SCAN": {"bader_charge_without_and_with_the_hole_e": [-0.16, -1.16], "species'_gain_of_bader_electrons_with_the_hole": 0.8, "correction_for_the_hole's_images_already_included_eV": 0.0}}, {"line": "C 1s", "atom": "C5", "which_is": "C in C9H15Pt, bonded to H, 2 C and Pt", "atoms_like_it_with_itself": 2, "bond_lengths_ang": {"H": [1.08], "C": [1.41, 1.47], "Pt": [2.31]}, "height_over_the_clean_face's_outermost_heavy_atom_ang": 2.7, "binding_energy_eV": {"r²SCAN": 284.71, "RPBE": 284.68, "PBEsol": 284.75}, "shifts": [{"from": "free Pt(MeCp)Me3's C bonded to H, 2 C and Pt (the mean of 2 such atoms, at 290.23 eV in r²SCAN, which lie from 290.20 to 290.27)", "eV": {"r²SCAN": 0.04, "RPBE": -0.13, "PBEsol": 0.05}, "initial-state_part_in_r²SCAN_eV": 2.35, "final-state_part_in_r²SCAN_eV": -2.31}], "in_r²SCAN": {"bader_charge_without_and_with_the_hole_e": [-0.16, -1.23], "species'_gain_of_bader_electrons_with_the_hole": 0.74, "correction_for_the_hole's_images_already_included_eV": -0.01}}, {"line": "C 1s", "atom": "C6", "which_is": "C in C9H15Pt, bonded to 3 H and Pt", "atoms_like_it_with_itself": 1, "bond_lengths_ang": {"H": [1.09, 1.09, 1.09], "Pt": [2.05]}, "height_over_the_clean_face's_outermost_heavy_atom_ang": 5.7, "doubt": "The hole draws much of an electron from the slab, although it lies over 4 Å above the surface. That state may be weak in a spectrum, whose main line would then lie higher.", "binding_energy_eV": {"r²SCAN": 284.1, "RPBE": 284.11, "PBEsol": 284.11}, "shifts": [{"from": "free Pt(MeCp)Me3's C bonded to 3 H and Pt", "eV": {"r²SCAN": 0.38, "RPBE": 0.2, "PBEsol": 0.37}, "initial-state_part_in_r²SCAN_eV": 2.29, "final-state_part_in_r²SCAN_eV": -1.91}], "in_r²SCAN": {"bader_charge_without_and_with_the_hole_e": [-0.09, -1.06], "species'_gain_of_bader_electrons_with_the_hole": 0.8, "correction_for_the_hole's_images_already_included_eV": -0.07}}, {"line": "C 1s", "atom": "C7", "which_is": "C in C9H15Pt, bonded to 3 H and Pt", "atoms_like_it_with_itself": 2, "bond_lengths_ang": {"H": [1.09, 1.09, 1.09], "Pt": [2.04]}, "height_over_the_clean_face's_outermost_heavy_atom_ang": 5.8, "doubt": "The hole draws much of an electron from the slab, although it lies over 4 Å above the surface. That state may be weak in a spectrum, whose main line would then lie higher.", "binding_energy_eV": {"r²SCAN": 284.21, "RPBE": 284.19, "PBEsol": 284.2}, "shifts": [{"from": "free Pt(MeCp)Me3's C bonded to 3 H and Pt", "eV": {"r²SCAN": 0.49, "RPBE": 0.29, "PBEsol": 0.46}, "initial-state_part_in_r²SCAN_eV": 2.73, "final-state_part_in_r²SCAN_eV": -2.24}], "in_r²SCAN": {"bader_charge_without_and_with_the_hole_e": [-0.11, -1.05], "species'_gain_of_bader_electrons_with_the_hole": 0.86, "correction_for_the_hole's_images_already_included_eV": -0.05}}, {"line": "Ir 4f7/2", "atom": "Ir8", "which_is": "surface Ir bonded to 9 Ir, and to C of the species", "atoms_like_it_with_itself": 3, "bond_lengths_ang": {"Ir": "2.70 to 2.77", "species C": [2.12]}, "height_over_the_clean_face's_outermost_heavy_atom_ang": 0.1, "binding_energy_eV": {"r²SCAN": 60.55, "RPBE": 60.56, "PBEsol": 60.56}, "shifts": [{"from": "the substrate's own line", "eV": {"r²SCAN": -0.26, "RPBE": -0.25, "PBEsol": -0.25}, "initial-state_part_in_r²SCAN_eV": -0.37, "final-state_part_in_r²SCAN_eV": 0.11}], "in_r²SCAN": {"bader_charge_without_and_with_the_hole_e": [0.07, -0.11], "correction_for_the_hole's_images_already_included_eV": 0.0}}, {"line": "Ir 4f7/2", "atom": "Ir9", "which_is": "surface Ir bonded to H and 9 Ir", "atoms_like_it_with_itself": 1, "bond_lengths_ang": {"H": [1.59], "Ir": "2.68 to 2.74"}, "height_over_the_clean_face's_outermost_heavy_atom_ang": 0.1, "binding_energy_eV": {"r²SCAN": 60.58, "RPBE": 60.58, "PBEsol": 60.56}, "shifts": [{"from": "the substrate's own line", "eV": {"r²SCAN": -0.23, "RPBE": -0.23, "PBEsol": -0.25}, "initial-state_part_in_r²SCAN_eV": -0.4, "final-state_part_in_r²SCAN_eV": 0.17}], "in_r²SCAN": {"bader_charge_without_and_with_the_hole_e": [-0.03, -0.21], "correction_for_the_hole's_images_already_included_eV": 0.0}}], "agreement_of_the_functionals": {"shifts_whose_sign_they_agree_on": 5, "shifts_whose_sign_they_disagree_on": 0, "other_shifts_within_0.1_eV_of_zero_in_one_or_more": 4, "their_mean_span": "0.16 eV, or 44% of the shifts' mean size"}, "clean_face's_top_atoms'_binding_energies_in_r²SCAN_eV": ["Ir bonded to 9 Ir, 0.0 Å deep: 60.34", "Ir bonded to 12 Ir, 2.2 Å deep: 60.96"], "structure": {"about": "In Å, with z along the outward normal. The atoms with lines are numbered, and the rest of the species and the slab's nearest atoms follow.", "cell_ang": [[10.844, 0.0, 0.0], [-5.422, 9.391, 0.0], [0.0, 0.0, 24.0]], "atoms": ["Pt1 0.00 0.00 0.00", "C2 -2.16 1.25 -2.34", "C3 0.42 1.12 -2.20", "C4 -0.91 0.53 -2.25", "C5 1.35 0.03 -1.87", "C6 -1.49 0.84 1.13", "C7 -0.07 -1.59 1.28", "Ir8 -2.31 1.34 -4.46", "Ir9 -3.65 3.70 -4.46", "C -0.75 -0.92 -2.20", "C 0.65 -1.19 -1.87", "H -1.56 -1.60 -1.93", "H -2.11 2.26 -1.95", "H -3.02 0.71 -1.94", "H 0.60 2.15 -1.93", "H 2.42 0.16 -1.74", "H 1.08 -2.17 -1.74", "H -2.39 0.23 1.00", "H -1.68 1.84 0.73", "H -1.25 0.91 2.19", "C 1.31 0.88 1.29", "H 1.28 1.96 1.10", "H 2.30 0.48 1.08", "H 1.04 0.69 2.33", "H 0.92 -2.03 1.33", "H -0.39 -1.28 2.28", "H -0.79 -2.30 0.86", "H -3.68 3.74 -2.87", "Ir -0.93 -1.06 -4.48", "Ir 0.47 1.35 -4.48", "Ir -4.99 6.01 -4.55", "Ir -3.63 2.12 -6.68", "Ir -2.27 6.03 -4.54", "Ir -5.01 1.32 -4.54", "Ir -6.36 3.68 -4.54", "Ir -2.28 -0.22 -6.68", "Ir -0.94 2.11 -6.68", "Ir -4.99 4.46 -6.72", "Ir -2.29 4.45 -6.71", "Ir -0.91 3.72 -4.54", "Ir -3.67 -1.04 -4.54", "Ir -3.61 8.36 -4.54", "Ir -7.68 1.34 -4.55", "Ir -7.72 6.01 -4.54", "Ir -9.05 3.70 -4.54"]}, "run_times": ["the ground state of a slab in VASP, in PBEsol and then RPBE and then r²SCAN (90 atoms): 4,121 s on 16 vCPUs (AMD EPYC).", "a core hole of a slab in VASP, in PBEsol and then RPBE and then r²SCAN, 9 runs (90 atoms): 2,165 to 3,592 s each on 16 vCPUs (AMD EPYC)."]}